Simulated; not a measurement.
{"formula": "SrZrSi2O7", "space_group": "P2_1/c", "property": "orbital make-up of the electronic states", "method": {"name": "r²SCAN, with Löwdin's projections of the states", "program": "our DFT code", "known_error": "In our tests on 61 crystals, our DFT code and VASP agreed within 0.05 eV on a centre and 1 point on a share nine times in ten, but another choice of orbitals often changes a share by 10 to 60% of itself, and typically moves a centre by 0.1 eV, or by 0.3 for an early metal's d and 0.7 for a metal's p."}, "notes": ["Our DFT code projects the states on free atoms' orbitals, made orthogonal by Löwdin's method, and our own script averages over energy, so counts and shares are approximate.", "A shell's centre is the mean energy of the middle 80% of its filled states, over all its element's atoms, and its marks are the means around their 10% and 90% points. Its count includes its share of the bonds, so a formally empty shell has one too.", "What a shell has below the lowest energy that is counted, as in the 2s bands of N, O and F, is left out, so its count can be short.", "Energies are from the valence-band top, and states are counted down to −12 eV. A shell may have gaps between its marks, so its centre is a mean and needn't be a level. Weight in a distant band can pull a mark far out, and the centre too.", "The shares of the highest filled and the lowest empty state are means over any states that are degenerate with them. Those within 0.3 eV can differ, since a flatter band nearby can outweigh that state.", "The rest of the states lies in shells that aren't named, such as most elements' outer s, or in no orbital, as between the atoms. Most metals' empty p shells aren't projected on, so their neighbours' counts and shares take in part of that weight.", "The empty d shell of Sr is projected on for the shares, and not for the counts.", "The d shell of Sr is wide enough to take in part of the neighbours' states, so its weight in the filled states can be too high.", "The remaining notes are on the crystal's structure and ground state.", "The gap in r²SCAN is typically 20 to 30% too narrow, by our tests."], "values": {"filled_shells": {"Zr 4d": {"electrons_per_atom": 1.7, "centre_eV": -3.19, "lower_mark_eV": -5.2, "upper_mark_eV": -1.2}, "Si 3p": {"electrons_per_atom": 0.9, "centre_eV": -3.89, "lower_mark_eV": -5.7, "upper_mark_eV": -1.8}, "O 2p": {"electrons_per_atom": 5.1, "centre_eV": -2.26, "lower_mark_eV": -5.0, "upper_mark_eV": -0.5}}, "shares_within_0.3_eV_of_the_valence_band_top_percent": {"O 2p": 96, "Zr 4d": 1, "Sr 4d": 1, "the rest": 1}, "shares_within_0.3_eV_of_the_conduction_band_bottom_percent": {"Zr 4d": 80, "O 2p": 10, "Si 3p": 3, "Sr 4d": 2, "the rest": 5}, "shares_of_the_highest_filled_state_percent": {"O 2p": 97, "Sr 4d": 1, "Zr 4d": 1, "the rest": 1}, "shares_of_the_lowest_empty_state_percent": {"Zr 4d": 79, "O 2p": 9, "Sr 4d": 4, "Si 3p": 3, "the rest": 6}}, "structure": {"cell": {"a": 7.782, "b": 8.085, "c": 10.087, "beta": 111.87}, "sites": [["Sr", "4e", 0.2168, 0.0181, 0.2052], ["Zr", "4e", 0.2437, 0.0112, 0.7543], ["Si", "4e", 0.1754, 0.7139, 0.9599], ["Si", "4e", 0.4353, 0.2477, 0.5421], ["O", "4e", 0.0251, 0.5921, 0.8498], ["O", "4e", 0.1317, 0.5944, 0.406], ["O", "4e", 0.196, 0.7053, 0.1251], ["O", "4e", 0.3103, 0.2301, 0.8752], ["O", "4e", 0.3285, 0.1345, 0.6176], ["O", "4e", 0.3678, 0.6553, 0.9384], ["O", "4e", 0.4884, 0.079, 0.1296]], "relaxed_in": "r²SCAN", "starting_structure": "a measured one from the Crystallography Open Database"}, "ground_state": {"method": "r²SCAN", "program": "our DFT code", "energy_above_hull_meV_per_atom": 9, "magnetic_order": "none"}, "run_times": {"this_property": ["Our DFT code, r²SCAN single point with density of states, 2 runs (44 atoms, 36 k-points, 336-point k-mesh for the density of states): 90 to 97 s each on 16 vCPUs (AMD EPYC).", "Of these, the runs added for the analysis of the shells (methods run: r²SCAN) used 24 vCPU-minutes.", "Of these, the runs added for the analysis of the band edges (methods run: r²SCAN) used 26 vCPU-minutes.", "A calculation may also rest on runs that weren't added for it."]}}